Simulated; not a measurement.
{"series": "A molecule breaks one of a surface atom's bonds (the etchant: CF₄; the proton's relay: none; the surface: α-quartz SiO₂(0001) with 9.7 geminal silanols per nm²; the site: 1; the atom's end groups at first: F₂; the kind of bond: one to the solid; the earlier steps' gas: HF)", "what_changes": "the number of earlier steps on that atom", "about": "These values are gathered from the members' own records, and the series may have further members that aren't given here. A pair of members is compared in the methods that have both. The methods disagree on it if two put it in opposite orders, each by more than any stated margin, and it's otherwise too close to tell if one is within that margin. Signs are counted likewise. A percentage is null where the mean size is within the margin. Agreement between methods doesn't show that they're right.", "quantities": [{"quantity": "the reaction energy, in eV", "methods_and_checks": [{"for": ["0, (*O)₂SiF₂, bond to *O (a back bond)"], "about": "Plane-wave PAW DFT on slabs in VASP 6.6.1, with no zero-point terms. A learned potential proposed the structures, r²SCAN+rVV10 converged them, and any other method is a single point on those. Where 17 saddles from the same search were set against experiments, mostly for small molecules on silicon and metals, r²SCAN+rVV10's energy from the gas was off by 0.38 eV on average (70% of their mean size), and too low in 16. Against seven measured activation energies of eliminations from silanes, halodisilanes and germanes in the gas, r²SCAN+rVV10 with zero-point terms was off by 0.18 eV on average (8%), and missed our mark on the changes between like reactions (0.28 eV off, or about 100% of their mean size). On those molecules ωB97M-V (7%) and CCSD(T) (5%) met our marks. The highest step of one atom's removal didn't predict the measured activation energies of eight whole etches of Si and SiO₂, and missed our mark. Three of those, all by halogens or their atoms, had a stage for which no path to a stable product was found, and the other five were off by 0.8 eV on average (about 80%). These checks, and any counts of repeated searches, are from calculations in our DFT code, another code. The quickest 26 of 28 steps that were searched afresh in both codes had the same sort of outcome, though in one a search found only a part of the path. Their r²SCAN+rVV10 barriers and other energies differed by a mean 0.018 eV (under 2%), and by at most 0.05 eV but for two reaction energies (0.13 and 0.28 eV), whose searches probably found different products. The other 2 weren't compared. RPBE has no dispersion term, so can put a state that dispersion binds, as it does a large adsorbed molecule, far too high. The methods' agreement is therefore also counted without it. A value “on a cluster” is a hybrid's on the slab, corrected to the named method on a cluster that is cut from it, and so isn't independent of that hybrid's."}, {"for": ["1, (*O)SiF₃, bond to *O (a back bond)"], "about": "Plane-wave PAW DFT on slabs in VASP 6.6.1, with no zero-point terms. A learned potential proposed the structures, r²SCAN+rVV10 converged them, and any other method is a single point on those. Where 17 saddles from the same search were set against experiments, mostly for small molecules on silicon and metals, r²SCAN+rVV10's energy from the gas was off by 0.38 eV on average (70% of their mean size), and too low in 16. Against seven measured activation energies of eliminations from silanes, halodisilanes and germanes in the gas, r²SCAN+rVV10 with zero-point terms was off by 0.18 eV on average (8%), and missed our mark on the changes between like reactions (0.28 eV off, or about 100% of their mean size). On those molecules ωB97M-V (7%) and CCSD(T) (5%) met our marks. The highest step of one atom's removal didn't predict the measured activation energies of eight whole etches of Si and SiO₂, and missed our mark. Three of those, all by halogens or their atoms, had a stage for which no path to a stable product was found, and the other five were off by 0.8 eV on average (about 80%). These checks, and any counts of repeated searches, are from calculations in our DFT code, another code. The quickest 26 of 28 steps that were searched afresh in both codes had the same sort of outcome, though in one a search found only a part of the path. Their r²SCAN+rVV10 barriers and other energies differed by a mean 0.018 eV (under 2%), and by at most 0.05 eV but for two reaction energies (0.13 and 0.28 eV), whose searches probably found different products. The other 2 weren't compared. RPBE has no dispersion term, so can put a state that dispersion binds, as it does a large adsorbed molecule, far too high. The methods' agreement is therefore also counted without it."}], "members": [{"member": "0, (*O)₂SiF₂, bond to *O (a back bond)", "note": "Its own record lists a doubt. It's to the lowest product found. The path's own is +1.65 eV in r²SCAN+rVV10.", "r²SCAN+rVV10": 0.99, "HSE06-D3(BJ)": 1.47, "rev-vdW-DF2": 1.31, "RPBE": 2.61}, {"member": "1, (*O)SiF₃, bond to *O (a back bond)", "r²SCAN+rVV10": 0.11, "HSE06-D3(BJ)": 0.26, "rev-vdW-DF2": 0.06, "RPBE": -0.14}], "agreement": {"margin": 0.03, "all methods but RPBE": {"on_each_member's_sign": {"agree": 2, "disagree": 0}, "on_each_pair's_order": {"agree": 1, "disagree": 0}}, "all methods": {"on_each_member's_sign": {"agree": 1, "disagree": 1}, "on_each_pair's_order": {"agree": 1, "disagree": 0}}, "HSE06-D3(BJ) against r²SCAN+rVV10": {"on_each_member's_sign": {"agree": 2, "disagree": 0}, "on_each_pair's_order": {"agree": 1, "disagree": 0}, "mean_difference": 0.315, "mean_absolute_difference_as_percent_of_the_mean_size": 57.3, "mean_absolute_difference_in_changes_between_members_as_percent_of_their_mean_size": 37.5}, "rev-vdW-DF2 against r²SCAN+rVV10": {"on_each_member's_sign": {"agree": 2, "disagree": 0}, "on_each_pair's_order": {"agree": 1, "disagree": 0}, "mean_difference": 0.135, "mean_absolute_difference_as_percent_of_the_mean_size": 33.6, "mean_absolute_difference_in_changes_between_members_as_percent_of_their_mean_size": 42.0}, "RPBE against r²SCAN+rVV10": {"on_each_member's_sign": {"agree": 1, "disagree": 1}, "on_each_pair's_order": {"agree": 1, "disagree": 0}, "mean_difference": 0.685, "mean_absolute_difference_as_percent_of_the_mean_size": 170.0, "mean_absolute_difference_in_changes_between_members_as_percent_of_their_mean_size": 212.5}}}]}